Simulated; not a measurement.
{"formula": "Ba3Ag3Al8", "space_group": "Immm", "property": "orbital make-up of the electronic states", "method": {"name": "r²SCAN, with Löwdin's projections of the states", "program": "our DFT code", "known_error": "In our tests on 61 crystals, our DFT code and VASP agreed within 0.05 eV on a centre and 1 point on a share nine times in ten, but another choice of orbitals often changes a share by 10 to 60% of itself, and typically moves a centre by 0.1 eV, or by 0.3 for an early metal's d and 0.7 for a metal's p."}, "notes": ["Our DFT code projects the states on free atoms' orbitals, made orthogonal by Löwdin's method, and our own script averages over energy, so counts and shares are approximate.", "A shell's centre is the mean energy of the middle 80% of its filled states, over all its element's atoms, and its marks are the means around their 10% and 90% points. Its count includes its share of the bonds, so a formally empty shell has one too.", "Energies are from the Fermi level, and states are counted down to −12 eV, or −17 for Ba 5p and Al 3p. A shell may have gaps between its marks, so its centre is a mean and needn't be a level. Weight in a distant band can pull a mark far out, and the centre too.", "Densities of states are of both spins, and are converged to about 5%, except beside narrow peaks and in dips. Those at the Fermi level are averaged over about 0.1 eV, so beside a steep edge they take in its tail.", "The rest of the states lies in shells that aren't named, such as most elements' outer s, or in no orbital, as between the atoms. Most metals' empty p shells aren't projected on, so their neighbours' counts and shares take in part of that weight.", "The empty d shell of Ba is projected on for the shares, and not for the counts.", "The d shell of Ba is wide enough to take in part of the neighbours' states, so its weight at the Fermi level can be too high.", "These states are calculated without spin–orbit coupling, which would split Ba 5p."], "values": {"filled_shells": {"Ba 5p": {"electrons_per_atom": 6.0, "centre_eV": -13.92, "lower_mark_eV": -14.7, "upper_mark_eV": -13.1}, "Ag 4d": {"electrons_per_atom": 9.8, "centre_eV": -5.72, "lower_mark_eV": -6.7, "upper_mark_eV": -4.8}, "Al 3p": {"electrons_per_atom": 2.5, "centre_eV": -2.93, "lower_mark_eV": -7.2, "upper_mark_eV": -0.7}}, "states_at_the_fermi_level_per_eV_per_atom": 0.29, "mean_states_per_eV_per_atom_in_ranges_from_the_fermi_level": {"−1.5 to 0 eV": 0.42, "−0.3 to 0 eV": 0.28, "0 to 0.3 eV": 0.4, "0 to 1.5 eV": 0.46}, "shares_at_the_fermi_level_percent": {"Al 3p": 44, "Ba 5d": 34, "Ag 4d": 2, "the rest": 19}, "states_at_the_fermi_level_per_eV_per_atom_of_its_element": {"Ba 5d": 0.46, "Ag 4d": 0.03, "Al 3p": 0.22}}, "structure": {"cell": {"a": 4.459, "b": 11.972, "c": 12.932}, "sites": [["Ba", "2a", 0, 0, 0], ["Ba", "4i", 0, 0, 0.2958], ["Ag", "2d", 0.5, 0, 0.5], ["Ag", "4h", 0, 0.2317, 0.5], ["Al", "8l", 0, 0.3013, 0.1075], ["Al", "8l", 0, 0.3094, 0.3122]], "relaxed_in": "r²SCAN", "starting_structure": "a calculated one from the Alexandria database"}, "ground_state": {"method": "r²SCAN", "program": "our DFT code", "energy_above_hull_meV_per_atom": 79, "magnetic_order": "none"}, "notes_on_the_results": {"notes": ["Within 1.5 eV of the Fermi level the density of states, per eV and atom and averaged over about 0.1 eV, is highest (0.61) at +1.05 eV. Within 1.5 eV of the Fermi level it is lowest (0.28) at −0.15 eV."]}, "run_times": {"this_property": ["Our DFT code, r²SCAN single point with density of states, 2 runs (14 atoms, 9×9×9 k-mesh, 16×16×16 k-mesh for the density of states): 84 s to 3.7 min each on 16 vCPUs.", "Of these, the runs added for the analysis of the shells (methods run: r²SCAN) used 22 vCPU-minutes.", "Of these, the runs added for the analysis of the Fermi level (methods run: r²SCAN) used 59 vCPU-minutes.", "A calculation may also rest on runs that weren't added for it."]}}